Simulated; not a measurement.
{"formula": "Ba7Cu3", "space_group": "P6_3mc", "property": "relaxed structure and formation energy", "method": {"name": "r²SCAN", "program": "dft", "known_error": "On alloys and other crystals with few anions or none in our tests, it missed measured formation enthalpies by 0.05 eV per atom and volumes by 1.5% on average. Its competing phases and elements may have used any of our builds. Put on one zero, their energies agreed within 0.13 meV per atom in nine of ten, but about one magnetic run in fifty ended in another state."}, "notes": ["A learned potential took the relaxation's first steps, and DFT finished it. No distortion of lower symmetry was looked for, except any that an order of spins or orbitals brings, so the crystal may be unstable against one.", "The hull is built from a list of measured and predicted phases of these elements, in the same method. Most of those were relaxed by a learned potential and then loosely by DFT, which in a few left the potential's cell as it was.", "In our tests the cohesive energies of 22 transition metals missed by 0.4 eV per atom on average, and a compound carries its elements' errors in proportion.", "The states at the Fermi level are averaged over about 0.1 eV.", "A label such as Ba1 counts that element's sites, in the structure's order.", "The formation energy is relative to bcc Ba and fcc Cu.", "Our list of phases has no other structure of this formula, so none was compared."], "caution": "Some of these results are doubtful; see the notes after them.", "structure": {"cell": {"a": 11.575, "c": 7.642}, "sites": [["Ba", "2b", "1/3", "2/3", 0], ["Ba", "6c", 0.1242, 0.8758, 0.2052], ["Ba", "6c", 0.4581, 0.5419, 0.5493], ["Cu", "6c", 0.189, 0.811, 0.8024]], "relaxed_in": "r²SCAN", "before_relaxation": {"source": "a guess, made by putting other elements into a known structure and scaling its cell", "space_group": "P6_3mc", "cell": {"a": 11.682, "c": 7.492}, "sites": [["Ba", "2b", "1/3", "2/3", 0], ["Ba", "6c", 0.125, 0.875, 0.2032], ["Ba", "6c", 0.4585, 0.5415, 0.5123], ["Cu", "6c", 0.1886, 0.8114, 0.7827]]}}, "values": {"formation_energy_eV_per_atom": 0.051, "energy_above_hull_meV_per_atom": 75, "cohesive_energy_eV_per_atom": 2.54, "band_gap_eV": 0.0, "states_at_fermi_level_per_eV_per_atom": 0.89, "unenhanced_sommerfeld_coefficient_mJ_per_K2_per_mol_of_atoms": 2.09, "density_g_per_cm3": 4.31, "volume_Å3_per_atom": 44.34, "magnetic_order": "ferrimagnetic", "kind_of_order_is_decided_in_this_method": false, "net_moment_μB_per_formula_unit": 0.27, "dimensions_of_bonding": 3, "is_polar": true, "nearest_neighbours_Å": {"Ba–Cu": 3.26}, "neighbours": {"Ba1": "3 Cu at 3.26 Å and 6 Ba (3 at 4.20 and 3 at 4.26 Å)", "Ba2": "3 Cu (1 at 3.34 and 2 at 3.42 Å) and 11 Ba at 4.31 to 4.56 Å", "Ba3": "4 Cu (2 at 3.34 and 2 at 4.16 Å, the nearest two 97° apart) and 8 Ba at 4.17 to 4.35 Å", "Cu": "8 Ba (6 at 3.26 to 3.42 and 2 at 4.16 Å)"}, "energy_above_that_mixture_meV_per_atom": 75}, "notes_on_the_results": {"notes": ["The magnetic order is undecided, since a rougher run with opposed spins, which are slight within the atomic spheres, ended near or below parallel spins and wasn't followed up. DFT often gives a metal weak moments that the real one lacks, so this one's may not be real.", "In its magnetic order, a distortion strains the crystal by up to 0.4% and shifts atoms by up to 0.08 Å, which is averaged out in the structure that is given."]}, "run_times": {"relaxation_and_ground_state": ["The learned potential PET-MAD, first guess at the structure, which DFT may not use (20 atoms): 15 s on 4 vCPUs (Intel Xeon).", "r²SCAN single point, 2 runs (20 atoms): 50 s (45 k-points, light settings) and 3.1 min (12 k-points, spin-polarised) on 4 vCPUs (Intel Xeon).", "r²SCAN single point, 9 runs (spin-polarised, light settings): from 37 s to 3.0 min (both of those: 20 atoms, 45 k-points) on 16 vCPUs, summing to 15 min.", "r²SCAN relaxation, 6 runs (20 atoms): from 20 s (175 k-points, 2 steps) to 8.6 min (175 k-points, spin-polarised, 5 steps) on 16 vCPUs, summing to 22 min.", "r²SCAN single point with band energies (20 atoms, 175 k-points, bands at 104 k-points, spin-polarised): 25 min on 16 vCPUs (Intel Xeon).", "Together these used 17 vCPU-hours."]}}